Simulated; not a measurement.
{"formula": "BaWF6", "space_group": "C2/m", "property": "magnetic ground state among collinear orders", "method": {"name": "r²SCAN+U (U = 3 eV on W)", "program": "dft", "known_error": "On oxides and halides with a U in our tests, it told rightly whether a magnet has a net moment or is an antiferromagnet in 158 of 184, missed measured ordered moments by 0.3 μB on average, and gave an order to 10 of 11 that really have none. Its competing phases and elements may have used one too. Put on one zero, their energies agreed within 0.13 meV per atom in nine of ten, but about one magnetic run in fifty ended in another state."}, "notes": ["The moments are spins alone, and a site's is that within a sphere whose radius is about 0.4 of its atom's shortest bond. That holds only a third to three quarters of a 4d or 5d ion's spin.", "A label such as F1 counts that element's sites, in the structure's order.", "The values with spin–orbit coupling rest on a further run, with no atom moved and the spins started along c. All the others leave it out.", "The gap in r²SCAN+U may be too narrow, but a U on Mo or W can also open a gap in a crystal that is really a metal.", "The magnetic orders were compared without spin–orbit coupling, which is strong on W, and can change which is lowest.", "With a U, an order of the d orbitals can distort a crystal far more than it really does."], "caution": "Some of these results are doubtful; see the notes after them.", "structure": {"cell": {"a": 6.744, "b": 7.621, "c": 4.789, "beta": 101.02}, "sites": [["Ba", "2a", 0, 0, 0], ["W", "2d", 0, 0.5, 0.5], ["F", "4i", 0.2111, 0, 0.5643], ["F", "8j", 0.1077, 0.3231, 0.7836]], "relaxed_in": "r²SCAN+U (U = 3 eV on W)", "starting_structure": "a calculated one, made by putting other elements into a structure from the Materials Project or the Crystallography Open Database and relaxing it with the learned potential PET-OMat"}, "values": {"magnetic_order": "ferromagnetic", "kind_of_order_is_decided_in_this_method": false, "net_moment_μB_per_formula_unit": 2.0, "magnetisation_T": 0.19, "site_moments_μB": {"W": 0.92, "F1": 0.04}, "with_spin_orbit": {"sizes_of_spin_moments_μB": {"W": 0.9}, "net_spin_moment_μB_per_formula_unit": 1.96}, "without_it_on_the_same_k_points": {"sizes_of_spin_moments_μB": {"W": 0.92}, "net_spin_moment_μB_per_formula_unit": 2.0}, "list_of_orders": [{"order": "spins opposed in all of the W–W pairs at 4.79 Å and none at 5.09 Å", "energy_meV_per_magnetic_atom": -0.1}, {"order": "parallel spins", "energy_meV_per_magnetic_atom": 0}, {"order": "spins opposed in all of the W–W pairs at 4.79 Å and half at 5.09 Å", "energy_meV_per_magnetic_atom": 0.1}, {"order": "spins opposed in half of the W–W pairs at 4.79 Å and half at 5.09 Å", "energy_meV_per_magnetic_atom": 0.1}]}, "ground_state": {"method": "r²SCAN+U", "program": "dft", "energy_above_hull_meV_per_atom": 0}, "notes_on_the_results": {"notes": ["By their coarse meshes of k-points, the list's energies can be several meV off.", "The lowest orders that were compared lie within 1 meV per magnetic atom of each other, so in this method the crystal would order only below about 10 K, if at all, unless other pairs of spins couple more strongly.", "The crystal's relaxation began in space group R-3m with 8 atoms in the primitive cell, and didn't keep that symmetry.", "Learned potentials relaxed some other structures of this formula and put them higher, and DFT didn't calculate them, so one may still be lower.", "The lowest calculated mixture of competing phases rests on the fitted energy of W, with which that metal's compounds are usually off by 0.1 eV for each of its atoms, and seldom by over 0.3. Alloys and other metal-rich compounds of W are left out in r²SCAN+U, and one of them might lower the mixture.", "The magnetic order is undecided, since the lowest states are too close to rank with confidence. One of them has opposed spins and no net moment, and the values are for another.", "No state is clearly lower than this one, of those found from eight collinear starts. The list's distances and energies, per W, are from rougher runs with fewer k-points, on the structure relaxed from parallel spins. With the full k-points, and relaxed only where that promised a gain, the best other state lies 0.1 meV per W lower. That is so slight that parallel spins are shown by convention. The gap depends on the order: in r²SCAN+U and on the same k-points, another state, with opposed spins and no net moment, has a gap that is 0.05 eV wider. The list leaves out further states, from +0.2 up.", "The electrons with a U may settle in several states, and this is the lowest that a search found in this cell. The orbitals with a U have less symmetry than the starting structure, and the atoms were free to follow. A run that starts from free atoms' orbitals, with high parallel spins, ends instead in a metal. That lies 76 meV per atom above the lowest state that a search of the orbitals finds, with both on a starting guess that a learned potential had relaxed and DFT hadn't."]}}